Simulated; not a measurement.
{"formula": "NbVRu2Sb2", "space_group": "Pm", "property": "Mössbauer parameters", "of": {"nucleus": "99Ru"}, "method": {"name": "r²SCAN", "program": "dft", "known_error": "In our tests its isomer shifts missed 11 measured ones by 0.06 mm/s on average, of a range of 1.9."}, "notes": ["The parameters are for atoms at rest. Velocities are for the γ ray of 89.4 keV. The coupling is eQVzz, for the excited level's tabulated quadrupole moment Q of +231 mb (Stone, IAEA, INDC(NDS)-0833, 2021). A site's number counts its element's sites in the structure's order.", "The isomer shift is against Ru metal, from the density at the nucleus by a straight line that is fitted to the measured shifts of 11 sites. Four of those are complex ions, which we calculated in salts of our own choice. We haven't compared this nucleus's calculated couplings with measured ones.", "Spin–orbit coupling is left out, which can move the gradients at and beside Sb. In our tests it moved some heavy elements' by next to nothing, and Bi's in Bi₂Se₃ by over half.", "Where the asymmetry is near 1, the signs and Vzz's axis say little."], "caution": "Some of these results are doubtful; see the notes after them.", "values": {"sites": {"Ru1": {"isomer_shift_mm_per_s": -0.2, "quadrupole_coupling_mm_per_s": -0.23, "Vzz_1e21_V_per_m2": -2.98, "asymmetry": 0.68, "Vzz_axis": "along a"}, "Ru2": {"isomer_shift_mm_per_s": -0.19, "quadrupole_coupling_mm_per_s": -0.18, "Vzz_1e21_V_per_m2": -2.39, "asymmetry": 0.01, "Vzz_axis": "along its bonds to Nb and Sb"}, "Ru3": {"isomer_shift_mm_per_s": -0.17, "quadrupole_coupling_mm_per_s": 0.01, "Vzz_1e21_V_per_m2": 0.133, "asymmetry": 0.99}, "Ru4": {"isomer_shift_mm_per_s": -0.18, "quadrupole_coupling_mm_per_s": -0.19, "Vzz_1e21_V_per_m2": -2.46, "asymmetry": 0, "Vzz_axis": "along its bonds to Nb and Sb"}, "Ru5": {"isomer_shift_mm_per_s": -0.19, "quadrupole_coupling_mm_per_s": -0.21, "Vzz_1e21_V_per_m2": -2.68, "asymmetry": 0.91, "Vzz_axis": "along b"}, "Ru6": {"isomer_shift_mm_per_s": -0.17, "quadrupole_coupling_mm_per_s": 0.22, "Vzz_1e21_V_per_m2": 2.88, "asymmetry": 0.01, "Vzz_axis": "along its bonds to Sb and V"}, "Ru7": {"isomer_shift_mm_per_s": -0.18, "quadrupole_coupling_mm_per_s": -0.21, "Vzz_1e21_V_per_m2": -2.71, "asymmetry": 0.82, "Vzz_axis": "along b"}, "Ru8": {"isomer_shift_mm_per_s": -0.2, "quadrupole_coupling_mm_per_s": -0.19, "Vzz_1e21_V_per_m2": -2.4, "asymmetry": 0.12, "Vzz_axis": "along its bonds to Nb and Sb"}}, "mean_isomer_shift_mm_per_s": -0.19}, "structure": {"cell": {"a": 8.605, "b": 4.309, "c": 12.909, "beta": 109.46}, "sites": [["Nb", "1a", 0, 0, 0], ["Nb", "1a", 0.2472, 0, 0.4987], ["Nb", "1a", 0.498, 0, -0.0001], ["Nb", "1b", 0.624, 0.5, 0.7487], ["V", "1a", 0.7482, 0, 0.4963], ["V", "1b", 0.1211, 0.5, 0.7461], ["V", "1b", 0.3749, 0.5, 0.25], ["V", "1b", 0.8728, 0.5, 0.25], ["Ru", "1a", 0.1832, 0, 0.8709], ["Ru", "1a", 0.4394, 0, 0.3735], ["Ru", "1a", 0.6874, 0, 0.8746], ["Ru", "1a", 0.931, 0, 0.372], ["Ru", "1b", 0.0648, 0.5, 0.1284], ["Ru", "1b", 0.3064, 0.5, 0.6243], ["Ru", "1b", 0.5612, 0.5, 0.1275], ["Ru", "1b", 0.8129, 0.5, 0.6205], ["Sb", "1a", 0.1252, 0, 0.2512], ["Sb", "1a", 0.3714, 0, 0.749], ["Sb", "1a", 0.6229, 0, 0.2496], ["Sb", "1a", 0.8736, 0, 0.7447], ["Sb", "1b", 0.2477, 0.5, 0.9984], ["Sb", "1b", 0.4999, 0.5, 0.4976], ["Sb", "1b", 0.751, 0.5, 0.003], ["Sb", "1b", 0.9944, 0.5, 0.4955]], "relaxed_in": "r²SCAN", "starting_structure": "a calculated one from the Open Quantum Materials Database"}, "ground_state": {"method": "r²SCAN", "program": "dft", "energy_above_hull_meV_per_atom": 16, "magnetic_order": "none"}, "notes_on_the_results": {"notes": ["At Ru3 the asymmetry is so near 1 that the quadrupole coupling and Vzz have no sign.", "By Löwdin's projections, Ru1's d orbitals hold 7.57 electrons, and dxy + dx²−y² − (dxz + dyz)/2 − dz² is −0.02, with z along the axis of Vzz; Ru6's d orbitals hold 7.54 electrons, and dxy + dx²−y² − (dxz + dyz)/2 − dz² is +0.02, with z along the axis of Vzz; Ru7's d orbitals hold 7.56 electrons, and dxy + dx²−y² − (dxz + dyz)/2 − dz² is −0.01, with z along the axis of Vzz. These counts move charge from anions to cations, so they compare only between sites with like neighbours, and to about 0.03 electron. A positive imbalance makes Vzz more positive, but uneven p orbitals, which aren't counted, often outweigh it.", "The remaining notes are on the crystal's structure and ground state.", "In r²SCAN, a gap as narrow as this crystal's is often half the real one, or less."]}, "run_times": {"this_property": ["r²SCAN single point with electric field gradients (24 atoms, 100 k-points): 44 s on 16 vCPUs (AMD EPYC).", "r²SCAN single point (24 atoms, 100 k-points): 50 s on 16 vCPUs (AMD EPYC).", "Together these used 25 vCPU-minutes."]}}